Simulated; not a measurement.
{"formula": "Ba3MgGe2O8", "space_group": "P-3", "property": "band gap under pressure", "method": {"name": "r²SCAN, from cells of slightly less and more volume with the shape and atoms relaxed, at 0 K", "program": "dft", "known_error": "In our tests of r²SCAN on nine mostly stiff crystals without moments, the gap's dE/d ln V was on average 1.0 eV from the measured one and its dE/dP 7 meV per GPa, though a soft crystal's error per GPa can be many times that."}, "notes": ["The remaining notes are on the crystal's structure and ground state.", "The gap in r²SCAN is typically 20 to 30% too narrow, by our tests."], "values": {"gap_slope_with_pressure_meV_per_GPa": 57.6, "gap_slope_with_log_volume_eV": -5.27, "least_direct_gap_slope_with_log_volume_eV": -5.14, "hydrostatic_bulk_modulus_GPa": 91.5}, "structure": {"cell": {"a": 9.929, "c": 7.373}, "sites": [["Ba", "1a", 0, 0, 0], ["Ba", "2d", "1/3", "2/3", 0.0035], ["Ba", "6g", 0.0022, 0.3342, 0.6679], ["Mg", "1b", 0, 0, 0.5], ["Mg", "2d", "1/3", "2/3", 0.5148], ["Ge", "6g", 0.008, 0.3374, 0.2316], ["O", "6g", 0.0015, 0.8323, 0.677], ["O", "6g", 0.056, 0.3592, 0.0046], ["O", "6g", 0.162, 0.4964, 0.3491], ["O", "6g", 0.1633, 0.665, 0.699]], "relaxed_in": "r²SCAN", "starting_structure": "a guess, made by putting other elements into another crystal's structure, and relaxing or resizing it with learned potentials"}, "ground_state": {"method": "r²SCAN", "program": "dft", "energy_above_hull_meV_per_atom": 6, "band_gap_eV": 4.73, "magnetic_order": "none"}, "notes_on_the_results": {"notes": ["With 2% less and more volume (steps of 0.02 in ln V), and the shape and atoms relaxed, the pressure changes by +1.92 and −1.74 GPa, which is a bulk modulus of 91.5 GPa. Each 1% of volume changes a by 0.34% and c by 0.32%.", "The r²SCAN gap changes by +103 meV when squeezed and by −108 meV when stretched, so dE/d ln V is −5.27 eV and dE/dP is 57.6 meV per GPa.", "The least direct gap changes by +101 meV when squeezed and by −105 meV when stretched, so its dE/d ln V is −5.14 eV and its dE/dP is 56.1 meV per GPa."]}, "run_times": {"this_property": ["r²SCAN relaxation in a fixed cell, 5 runs (42 atoms, 80 k-points): from 32 s (4 steps) to 96 s (5 steps) on 16 vCPUs (Intel Xeon), summing to 4.4 min.", "r²SCAN single point with band energies, 3 runs (42 atoms, 18 k-points, bands at 28 k-points): 15 to 29 s each on 16 vCPUs (Intel Xeon), summing to 64 s.", "Together these used 87 vCPU-minutes."]}}